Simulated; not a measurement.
{"formula": "In2TeO6", "space_group": "P321", "property": "point defect", "of": {"defect": "In on Te's site", "site": ["Te", "1a", 0, 0, 0]}, "method": {"name": "DD-RSH-CAM supercell at one k-point, with the atoms held where r²SCAN left them after a search in PBEsol, and corrected for its size", "program": "VASP 6.6.1, with our DFT code for the band gap and the permittivities, and pydefect 0.10.1 for the correction"}, "notes": ["VASP then ran DD-RSH-CAM on seven of the defect's structures and on the perfect cell, with the atoms held. Those are the states that were stable in r²SCAN or might become so, and the hybrid hasn't tested any other charge. The valence-band top is the perfect cell's highest level, moved by r²SCAN's step from its k-point to the true top, and the gap of 4.4 eV is DD-RSH-CAM's by our DFT code. These values leave out spin–orbit coupling, which hardly changes the ground state's gap. DD-RSH-CAM's share of exact exchange falls from 100% at short range to 25% at long range, which is the inverse of the crystal's electronic permittivity, and is half way between at 0.3 Å.", "Each charge's spin was chosen at a k-point that splits degenerate levels, and in PBEsol unless another came close there, so a higher one may be the true one. Only the nearest neighbours are listed, so longer bonds may be left out.", "The remaining notes are on the crystal's structure and ground state.", "The gap of an oxide of Zn, Cd, In or tetravalent Sn in r²SCAN is often half the real one."], "caution": "Some of these results are doubtful; see the notes after them.", "structure": {"cell": {"a": 8.923, "c": 4.845}, "sites": [["In", "3e", 0.3698, 0, 0], ["In", "3f", 0.7065, 0, 0.5], ["Te", "1a", 0, 0, 0], ["Te", "2d", "1/3", "2/3", 0.4913], ["O", "6g", 0.0864, 0.2059, 0.2194], ["O", "6g", 0.1285, 0.5887, 0.2677], ["O", "6g", 0.2206, 0.46, 0.7148]], "relaxed_in": "r²SCAN", "starting_structure": "a calculated one from the Materials Project"}, "values": {"host_band_gap_eV": 4.43, "stable_charges": [2, 0, -2, -3], "transition_levels": [{"charges": "+2/0", "above_valence_band_eV": 1.77, "below_conduction_band_eV": 2.66}, {"charges": "0/-2", "above_valence_band_eV": 2.32, "below_conduction_band_eV": 2.11}, {"charges": "-2/-3", "above_valence_band_eV": 3.66, "below_conduction_band_eV": 0.77}]}, "ground_state": {"method": "r²SCAN", "program": "our DFT code", "energy_above_hull_meV_per_atom": 0, "magnetic_order": "none"}, "notes_on_the_results": {"notes": ["Charges from +3 to −3 were calculated, in a supercell of 81 atoms whose images lie 10.2 Å apart. There, at one mean-value k-point, away from Γ, VASP relaxed 24 defect structures with PBEsol, and then, with r²SCAN, the best at each charge that the defect held. A relaxation stops, often at its first step in the second functional, once it is predicted to gain under 4 meV more in the first or 8 meV in the second, and that gain is counted. One that runs out of steps may have up to 50 meV left. The size correction (after Kumagai and Oba) uses a static permittivity of 11.3 to 11.7 by axis. Of two sites it is on the one that is lowest at a charge of −3, by 0.27 eV in PBEsol. Its other charges were started only there, and on another site its levels may differ.", "As the Fermi level rises through the gap, the defect's charge goes from +2 to 0, then −2, then −3. (+2/0) lies 1.77 eV above the valence-band top and 2.66 eV below the conduction-band bottom. It takes more than one electron at once (negative U), and there the charge +1 lies 0.22 eV higher. (0/−2) lies 2.32 eV above the valence-band top and 2.11 eV below the conduction-band bottom. It takes more than one electron at once (negative U), and there the charge −1 lies 0.21 eV higher. (−2/−3) lies 3.66 eV above the valence-band top and 0.77 eV below the conduction-band bottom.", "Counting from the valence-band top, the study from r²SCAN's energies, in HSE06's gap of 3.1 eV, has (+2/0) at 0.42 eV; (0/−1) at 1.18 eV; (−1/−2) at 1.97 eV; (−2/−3) at 2.41 eV. That puts (+2/0) 2.67 eV, (0/−1) 1.91 eV, (−1/−2) 1.12 eV and (−2/−3) 0.68 eV below HSE06's conduction-band bottom.", "At a charge of −3, it has 6 O at 2.12 Å, where Te had 6 O at 1.92 Å. At a charge of −2, with one unpaired electron and 87% of the atoms' spin on one O, it has 6 O at 2.09 to 2.22 Å, where Te had 6 O at 1.92 Å. At a charge of 0, with three unpaired electrons and 77% of the atoms' spin on four O, it has 6 O at 2.09 Å, where Te had 6 O at 1.92 Å. At a charge of +2, with three unpaired electrons and 88% of the atoms' spin on four O, it has 6 O at 2.00 to 2.28 Å, where Te had 6 O at 1.92 Å, and lies 0.5 Å off the site, and two O have formed a bond of 1.39 Å.", "At a charge of +1, DD-RSH-CAM leaves a force of 2.3 eV/Å, net of any in the perfect cell, on an atom of a localised state that misses being stable by 0.22 eV, so that state might gain up to some tenths of an eV by relaxing.", "In the study in r²SCAN, the last hole at a charge of +2 is bound hardly more deeply, if at all, than one that traps itself in the perfect crystal, which gains 0.70 eV with its self-interaction avoided. So it may belong or pass to the host, and that charge may not be stable. In our tests on nine oxides of Zn, Cd or main-group metals, DD-RSH-CAM's gap was always wider than the measured one, by 0.7 eV on average. So this gap may be too wide, and levels may lie nearer one edge or both than is given.", "The remaining notes are on the crystal's structure and ground state.", "An estimate puts this formula's other structure higher. It rests on a stored DFT result in our DFT code's r²SCAN+rVV10, shifted by a fit to the scale of our DFT code's r²SCAN. Only the shift depends on a structure that a learned potential relaxed."], "on_the_method": {"known_error": "This sort of defect wasn't checked systematically, but donors' levels deeper than 0.1 eV were 0.4 eV from measured ones on average, and anion vacancies' 0.2 eV."}}, "run_times": {"this_property": ["Our DFT code, r²SCAN DFPT permittivity and Born charges with their ground state (27 atoms, 45 k-points, further k-points of its own for the field's response): 1.7 min on 16 vCPUs (AMD EPYC).", "Our DFT code, RPA@r²SCAN dielectric matrix at one q-point with its ground state (27 atoms, 2 k-points, 1,394 empty bands, 150 eV screening cutoff): 32 s on 16 vCPUs (AMD EPYC).", "Our DFT code, DD-RSH-CAM single point (27 atoms, 36 k-points): 76 s on 16 vCPUs (AMD EPYC).", "Our DFT code, DD-RSH-CAM's screened stand-in single point with band energies (27 atoms, 36 k-points, bands at 1 k-point): 93 s on 16 vCPUs (AMD EPYC).", "Our DFT code, r²SCAN single point (27 atoms, 36 k-points): 20 s on 4 vCPUs (Intel Xeon 6975P-C).", "Our DFT code, HSE06 single point with band energies (27 atoms, 36 k-points, bands at 1 k-point): 66 s on 16 vCPUs (AMD EPYC).", "Our DFT code, r²SCAN single point with band energies (27 atoms, 72 k-points, bands at 4 k-points): 27 s on 4 vCPUs (Intel Xeon 6975P-C).", "Our DFT code, r²SCAN DFPT Γ-point phonons, permittivity and Born charges with their ground state (27 atoms, 45 k-points, further k-points of its own for the field's response): 2.2 min on 16 vCPUs (AMD EPYC).", "pydefect, finite-size charge corrections, 39 runs: 2 to 4 s each on 4 vCPUs, summing to 91 s.", "Its runs, timed or not, include those on the perfect crystal, and the semilocal search for the defect's structures."]}}